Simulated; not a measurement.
{"formula": "K4(H2P2O7)2·H2O", "space_group": "C2/c", "property": "point defect", "of": {"defect": "N on O's site", "site": ["O", "8f", 0.148, 0.2394, 0.0389]}, "method": {"name": "r²SCAN supercell at one k-point, searched from several starting structures in PBEsol, corrected for its size, and set against HSE06's band edges", "program": "VASP 6.6.1, with our DFT code for the band edges and the permittivity, and pydefect 0.10.1 for the correction", "known_error": "Twenty-four acceptors' levels were 0.26 eV from measured ones on average, and mostly too deep; formation energies were 0.5 eV off for Schottky and Frenkel pairs, nearly all in halides, and a like calculation of neutral oxygen vacancies was 0.8 eV off."}, "notes": ["Only the nearest neighbours are listed, so longer bonds may be left out.", "The remaining notes are on the crystal's structure and ground state.", "The gap in r²SCAN is typically 20 to 30% too narrow, by our tests."], "caution": "Some of these results are doubtful; see the notes after them.", "values": {"stable_charges": null, "transition_levels": null, "formation_energy_with_fermi_level_at_valence_band_top_eV": null, "formation_energy_with_fermi_level_in_mid_gap_eV": null}, "structure": {"cell": {"a": 18.031, "b": 6.925, "c": 14.262, "beta": 121.07}, "sites": [["K", "8f", 0.0164, 0.2233, 0.3961], ["K", "8f", 0.2232, 0.4079, 0.3711], ["H", "8f", 0.0494, 0.4122, 0.7868], ["H", "8f", 0.0911, 0.2983, 0.65], ["H", "8f", 0.1461, 0.2398, 0.9665], ["P", "8f", 0.1409, 0.0937, 0.7846], ["P", "8f", 0.1697, 0.4456, 0.0939], ["O", "4e", 0, 0.5009, 0.25], ["O", "8f", 0.0828, 0.1565, 0.6608], ["O", "8f", 0.1112, 0.4856, 0.1377], ["O", "8f", 0.1142, 0.1009, 0.3003], ["O", "8f", 0.148, 0.2394, 0.0389], ["O", "8f", 0.1444, 0.2548, 0.8581], ["O", "8f", 0.1751, 0.4044, 0.5224], ["O", "8f", 0.2354, 0.0826, 0.7962]], "relaxed_in": "r²SCAN", "starting_structure": "a calculated one from the Materials Project"}, "ground_state": {"method": "r²SCAN", "program": "our DFT code", "energy_above_hull_meV_per_atom": 14, "magnetic_order": "none"}, "notes_on_the_results": {"notes": ["Charges from +3 to −1 were calculated, in a supercell of 116 atoms whose images lie 9.7 Å apart. There, at one mean-value k-point, away from Γ, VASP relaxed 17 defect structures with PBEsol, and then, with r²SCAN, the best at each charge that the defect held. A relaxation stops, often at its first step in the second functional, once it is predicted to gain under 4 meV more in the first or 8 meV in the second, and that gain is counted. One that runs out of steps may have up to 50 meV left. The size correction (after Kumagai and Oba) uses a static permittivity of 5.0 to 5.6 by axis. Of three sites it is on the one that is lowest at a charge of −1, by 1.26 and 1.43 eV in PBEsol. Its other charges were started only there, and on another site its levels may differ. Of the eight sites that O has, only three were calculated.", "The band edges are HSE06's, by our DFT code, 7.1 eV apart. Aligned by the mean electrostatic potential, HSE06's valence-band top lies 0.83 eV below r²SCAN's, and its conduction-band bottom 0.28 eV above r²SCAN's, whose gap is 6.01 eV with the supercell's settings. Unless it is said below, a deep level stays put while those edges move, so its depth changes by that edge's shift.", "The defect's levels aren't settled, since at a charge of +3 and +2 a run didn't finish or didn't settle.", "The study goes on without counting those runs of the defect, so none of the numbers below is settled. That leaves no calculated state at a charge of +3, though one there may be stable. It may lie far lower, so any formation energy below may be far too high, and any charge beyond those that were calculated is a guess. As the Fermi level rises through the gap, the defect's charge goes from +2 to +1, then 0, then −1. (+2/+1) lies 0.72 eV above the valence-band top and 6.39 eV below the conduction-band bottom. (+1/0) lies 2.09 eV above the valence-band top and 5.02 eV below the conduction-band bottom. (0/−1) lies 2.93 eV above the valence-band top and 4.19 eV below the conduction-band bottom. A missing state could only deepen the acceptor level.", "At a charge of −1, it has 1 H at 1.02 Å and 1 P at 1.57 Å, where O had 1 H at 1.02 Å and 1 P at 1.58 Å, and lies 0.3 Å off the site. At a charge of 0, with one unpaired electron and 79% of the atoms' spin on one N, it has 1 H at 1.03 Å and 1 P at 1.67 Å, where O had 1 H at 1.02 Å and 1 P at 1.58 Å. At a charge of +1, it has 1 H at 1.03 Å and 1 P at 1.74 Å, where O had 1 H at 1.02 Å and 1 P at 1.58 Å, and lies 0.8 Å off the site, and one H atom has moved 1.3 Å off its site. At a charge of +2, with one unpaired electron and 83% of the atoms' spin on one N and one O, it has 1 H at 1.05 Å, where O had 1 H at 1.02 Å and 1 P at 1.58 Å (of which 1 P is now 1.80 Å away), and lies 1.0 Å off the site, and one H atom has moved 1.4 Å off its site.", "Formation energy, not settled: 2.86 eV with the Fermi level in mid-gap (0.68 eV at the valence-band top and −0.70 eV at the conduction-band bottom), under the conditions of growth that favour the defect most, with chemical potentials, counted from the elements at 0 K, of −1.03 eV for N and −2.04 eV for O, in equilibrium with H₂ gas at 1000 K and 1 bar, N₂ gas at 1000 K and 1 bar, solid KPO₃ from the Materials Project and solid KH₂PO₄ from the Materials Project. Where the energy is below zero, the defect would form until it had moved the Fermi level. These energies put the crystal 14 meV per atom above its competing phases of other formulas, which is within the functional's error, so it is taken as level with them, which narrows the chemical potentials' range or fixes them.", "At a charge of 0 the defect can capture an electron from the conduction-band bottom, which frees 4.19 eV. Its luminescence isn't settled, since its levels aren't, so these numbers are only for information. The atoms then move, by 3.8 amu^½ Å in mass-weighted distance, and give 1.83 eV to phonons, so the emission peaks at 2.36 eV. Of that relaxation, 0.52 eV is the correction for the cell's size, mostly for the ions' polarisation beyond it. The motion and its forces are only those within the cell. By the forces that set off that motion, the phonons' mean energy is 101 meV, and so the Huang–Rhys factor is 18. That makes the band 1.01 eV wide at half its height in the cold, and 1.03 eV at 300 K. The two states' parabolas cross 0.76 eV up, which is the classical barrier to capture without light. Any error in HSE06's gap passes into these energies.", "At a charge of +3 and +2 at least one starting structure didn't settle, or rearranged the whole cell, and is left out."]}, "run_times": {"this_property": ["Our DFT code, r²SCAN single point (58 atoms, 24 k-points): 20 s on 16 vCPUs (Intel Xeon).", "Our DFT code, HSE06 single point with band energies (58 atoms, 12 k-points, bands at 1 k-point): 8.8 min on 32 vCPUs (Intel Xeon).", "Our DFT code, r²SCAN single point with band energies (58 atoms, 30 k-points, bands at 4 k-points): 28 s on 16 vCPUs (Intel Xeon).", "Our DFT code, r²SCAN DFPT Γ-point phonons, permittivity and Born charges with their ground state (58 atoms, 24 k-points, further k-points of its own for the field's response): 7.4 min on 16 vCPUs (Intel Xeon).", "pydefect, finite-size charge corrections, 16 runs: 2 to 3 s each on 4 vCPUs, summing to 34 s.", "Its runs, timed or not, include those on the perfect crystal, and any on an element, but not those behind its hull of competing phases."]}}